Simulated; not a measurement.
{"formula": "RbPtWO6", "space_group": "Imma", "property": "electric field gradients and quadrupole couplings", "method": {"name": "r²SCAN", "program": "dft", "known_error": "In our tests on 74 crystals, none a known magnet or with a U, 83 quadrupole couplings lay typically 10% from the measured ones, but small ones can be far off, and in four salts with nearly degenerate d orbitals Fe's Mössbauer splittings were mostly 1.6 to 3 times too large."}, "notes": ["The gradients are for atoms at rest. Vzz is the tensor's principal value of largest size. A coupling is the size of eQVzz/h, for the isotope's tabulated quadrupole moment Q (Stone, IAEA, INDC(NDS)-0833, 2021). A site's number counts its element's sites in the structure's order.", "Spin–orbit coupling is left out, which can move the gradients at and beside Pt and W. In our tests it moved some heavy elements' by next to nothing, and Bi's in Bi₂Se₃ by over half.", "We haven't compared a gradient at W with measurement, so the known error doesn't cover it.", "The remaining notes are on the crystal's structure and ground state.", "Without a U, r²SCAN can turn an insulating oxide or halide with moments into a metal.", "r²SCAN can give a metal moments that are too large, or that the real one lacks, and can choose the wrong order."], "caution": "Some of these results are doubtful; see the notes after them.", "values": {"sites": {"Rb": {"Vzz_1e21_V_per_m2": -0.54, "asymmetry": 0.41, "isotope": "87Rb", "quadrupole_coupling_size_MHz": 1.74, "highest_NQR_line_MHz": 0.893}, "Pt": {"Vzz_1e21_V_per_m2": null}, "W": {"Vzz_1e21_V_per_m2": 16.4, "asymmetry": 0.65}, "O1": {"Vzz_1e21_V_per_m2": 9.92, "asymmetry": 0.37, "isotope": "17O", "quadrupole_coupling_size_MHz": 6.14, "highest_NQR_line_MHz": 1.8}, "O2": {"Vzz_1e21_V_per_m2": 3.18, "asymmetry": 0.05, "isotope": "17O", "quadrupole_coupling_size_MHz": 1.97, "highest_NQR_line_MHz": 0.59}, "O3": {"Vzz_1e21_V_per_m2": 11.2, "asymmetry": 0.18, "isotope": "17O", "quadrupole_coupling_size_MHz": 6.94, "highest_NQR_line_MHz": 2.07}}}, "structure": {"cell": {"a": 7.06, "b": 7.303, "c": 10.258}, "sites": [["Rb", "4e", 0, 0.25, 0.6226], ["Pt", "4c", 0.25, 0.25, 0.25], ["W", "4a", 0, 0, 0], ["O", "4e", 0, 0.25, 0.3262], ["O", "4e", 0, 0.25, 0.9395], ["O", "16j", 0.1918, 0.0578, 0.1219]], "relaxed_in": "r²SCAN", "starting_structure": "a calculated one from the Alexandria database"}, "ground_state": {"method": "r²SCAN", "program": "dft", "energy_above_hull_meV_per_atom": 82, "magnetic_order": "ferromagnetic"}, "notes_on_the_results": {"notes": ["In 10²¹ V/m², Vzz comes out as +14.9 (asymmetry 0.58) at Pt. That isn't given as a value, since it's what is left of large parts that cancel, on which our codes have disagreed.", "At W, O1, O2 and O3, a coarser mesh of k-points may change the gradient by up to a quarter, or by 0.04 × 10²¹ V/m² where it is small.", "The gradients are those of the magnetic state, whose order, uneven filling of the orbitals or slight distortion can give a site a gradient or an asymmetry that the structure's symmetry forbids. Where it makes a site's atoms differ, the largest is given. Vzz runs from −0.54 to −0.47 at Rb, from +12.8 to +14.9 at Pt, from −10.9 to +16.4 at W, from −9.19 to +9.92 at O1, from +2.47 to +3.18 at O2 and from +10.3 to +11.2 at O3. An NQR line leaves out the hyperfine field of that order, which would split it.", "The remaining notes are on the crystal's structure and ground state.", "In its magnetic order, a distortion shifts atoms by up to 0.05 Å, which is averaged out in the structure that is given.", "Spin–orbit coupling takes the ground state's largest spin moment from 0.30 to 0.11 μB."]}, "run_times": {"this_property": ["r²SCAN single point with electric field gradients, 2 runs (36 atoms, spin-polarised): 2.9 min (96 k-points) and 4.6 min (192 k-points) on 16 vCPUs (Intel Xeon)."]}}